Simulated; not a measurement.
{"formula": "FeRhCu", "space_group": "I4mm", "property": "magnetic ground state among collinear orders", "method": {"name": "r²SCAN", "program": "dft", "known_error": "On metals of V to Ni other than oxides and halides in our tests, it told rightly whether a magnet has a net moment or is an antiferromagnet in 82 of 96, made strong magnets' net moments 14% too large on average, and gave moments to 13 of 22 that have no magnetic order. Its competing phases and elements may have used any of our builds. Put on one zero, their energies agreed within 0.13 meV per atom in nine of ten, but about one magnetic run in fifty ended in another state."}, "notes": ["The moments are spins alone, and a site's is that within a sphere whose radius is about 0.4 of its atom's shortest bond.", "The polarisation is averaged over about 0.1 eV.", "Moments that are too large can reverse the polarisation's sign, as they do in iron.", "r²SCAN puts the magnetic metals Cr, Fe and Co too low in energy beside many of their compounds, so one that has been made can seem unstable, most of all where that element is among its competing phases.", "In our tests r²SCAN made most magnetic metals' net moments too large, a few by over half. A weak moment can be several times too large, and even a large one may not be real."], "caution": "Some of these results are doubtful; see the notes after them.", "values": {"magnetic_order": "ferromagnetic", "kind_of_order_is_decided_in_this_method": true, "net_moment_μB_per_formula_unit": 4.01, "magnetisation_T": 1.22, "site_moments_μB": {"Fe": 3.3, "Rh": 0.79, "Cu": 0.08}, "spin_polarisation_at_fermi_level_percent": 78, "list_of_orders": [{"order": "parallel spins", "energy_meV_per_magnetic_atom": 0}, {"order": "spins opposed in none of the Fe–Fe pairs at 3.06 Å and half at 4.62 Å", "energy_meV_per_magnetic_atom": 95}, {"order": "spins opposed in none of the Fe–Fe pairs at 3.06 Å and all at 4.62 Å", "energy_meV_per_magnetic_atom": 161}, {"order": "spins opposed in half of the Fe–Fe pairs at 3.06 Å and 1/4 at 4.62 Å", "energy_meV_per_magnetic_atom": 182}, {"order": "spins opposed in all of the Fe–Fe pairs at 3.06 Å and half at 4.62 Å", "energy_meV_per_magnetic_atom": 274}]}, "structure": {"cell": {"a": 3.063, "c": 8.141}, "sites": [["Fe", "2a", 0, 0, 0], ["Rh", "2a", 0, 0, 0.3345], ["Cu", "2a", 0, 0, 0.6601]], "relaxed_in": "r²SCAN", "starting_structure": "a calculated one from the Alexandria database"}, "ground_state": {"method": "r²SCAN", "program": "dft", "energy_above_hull_meV_per_atom": 86}, "notes_on_the_results": {"notes": ["By their coarse meshes of k-points, the list's energies can be several meV off.", "The crystal's relaxation moved far from the starting structure.", "The crystal's relaxation began in space group Imm2 with 3 atoms in the primitive cell, and ended within 0.03 Å of the higher symmetry of space group I4mm.", "This is the lowest state found from 13 collinear starts. The list's distances and energies, per Fe, are from rougher runs with fewer k-points, on the structure relaxed from parallel spins. One opposed order ends in a cell of another shape, which differs from this one by a strain of up to 10%, and lies 143 meV per Fe above this state. That isn't a coupling of the spins. An order that turns over less often, as with two layers up and two down, or unevenly, as with one spin in four, lies closer to parallel spins, at +94 meV per Fe with the full k-points, but isn't counted as the best other state. The list leaves out further states, from +230 up.", "The ground state leaves out spin–orbit coupling, which is strong on Rh, and can change or remove the moments, and with them the order and any gap."]}}